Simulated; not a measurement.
{"series": "A molecule breaks one of a surface atom's bonds (the etchant: H₂O; the proton's relay: none; the surface: Si₀.₅Ge₀.₅(100)-(2×1), with one H on each dimer atom; the site: 5; the atom's end groups: H; the atom's bonds to the solid: 3; the kind of bond: one to the solid)", "what_changes": "the bond", "about": "These values are gathered from the members' own records, and the series may have further members that aren't given here. A pair of members is compared in the methods that have both. The methods disagree on it if two put it in opposite orders, each by more than any stated margin, and it's otherwise too close to tell if one is within that margin. Signs are counted likewise. A percentage is null where the mean size is within the margin. Agreement between methods doesn't show that they're right.", "quantities": [{"quantity": "the barrier from the lowest earlier minimum on the surface to the saddle, in eV", "methods_and_checks": ["Plane-wave PAW DFT on slabs in VASP 6.6.1, with no zero-point terms. A learned potential proposed the structures, r²SCAN+rVV10 converged them, and any other method is a single point on those. Where 17 saddles from the same search were set against experiments, mostly for small molecules on silicon and metals, r²SCAN+rVV10's energy from the gas was off by 0.38 eV on average (70% of their mean size), and too low in 16. Against seven measured activation energies of eliminations from silanes, halodisilanes and germanes in the gas, r²SCAN+rVV10 with zero-point terms was off by 0.18 eV on average (8%), and missed our mark on the changes between like reactions (0.28 eV off, or about 100% of their mean size). On those molecules ωB97M-V (7%) and CCSD(T) (5%) met our marks. The highest step of one atom's removal didn't predict the measured activation energies of eight whole etches of Si and SiO₂, and missed our mark. Three of those, all by halogens or their atoms, had a stage for which no path to a stable product was found, and the other five were off by 0.8 eV on average (about 80%). These checks, and any counts of repeated searches, are from calculations in our DFT code, another code. The quickest 26 of 28 steps that were searched afresh in both codes had the same sort of outcome, though in one a search found only a part of the path. Their r²SCAN+rVV10 barriers and other energies differed by a mean 0.018 eV (under 2%), and by at most 0.05 eV but for two reaction energies (0.13 and 0.28 eV), whose searches probably found different products. The other 2 weren't compared. RPBE has no dispersion term, so can put a state that dispersion binds, as it does a large adsorbed molecule, far too high. The methods' agreement is therefore also counted without it. A value “on a cluster” is a hybrid's on the slab, corrected to the named method on a cluster that is cut from it, and so isn't independent of that hybrid's."], "members": [{"member": "to *Ge (a back bond)", "note": "Its own record lists a doubt.", "r²SCAN+rVV10": 1.78, "HSE06-D3(BJ)": 1.9, "rev-vdW-DF2": 1.69, "RPBE": 1.81, "ωB97M-V on a cluster": 1.97}, {"member": "to *Si (a back bond)", "note": "Its own record lists a doubt.", "r²SCAN+rVV10": 1.86, "HSE06-D3(BJ)": 1.91, "rev-vdW-DF2": 1.75, "RPBE": 1.81, "ωB97M-V on a cluster": 2.02}, {"member": "to *SiH (a dimer bond)", "note": "Its own record lists a doubt.", "r²SCAN+rVV10": 1.52, "HSE06-D3(BJ)": 1.52, "rev-vdW-DF2": 1.36, "RPBE": 1.38, "ωB97M-V on a cluster": 1.63}], "agreement": {"margin": 0.03, "all methods but RPBE and ωB97M-V on a cluster": {"on_each_member's_sign": {"agree": 3, "disagree": 0}, "on_each_pair's_order": {"agree": 2, "disagree": 0, "too_close_to_tell": 1}}, "all methods": {"on_each_member's_sign": {"agree": 3, "disagree": 0}, "on_each_pair's_order": {"agree": 2, "disagree": 0, "too_close_to_tell": 1}}, "HSE06-D3(BJ) against r²SCAN+rVV10": {"on_each_member's_sign": {"agree": 3, "disagree": 0}, "on_each_pair's_order": {"agree": 2, "disagree": 0, "too_close_to_tell": 1}, "mean_difference": 0.0567, "mean_absolute_difference_as_percent_of_the_mean_size": 3.3, "mean_absolute_difference_in_changes_between_members_as_percent_of_their_mean_size": 35.3}, "rev-vdW-DF2 against r²SCAN+rVV10": {"on_each_member's_sign": {"agree": 3, "disagree": 0}, "on_each_pair's_order": {"agree": 3, "disagree": 0}, "mean_difference": -0.12, "mean_absolute_difference_as_percent_of_the_mean_size": 7.0, "mean_absolute_difference_in_changes_between_members_as_percent_of_their_mean_size": 20.6}, "RPBE against r²SCAN+rVV10": {"on_each_member's_sign": {"agree": 3, "disagree": 0}, "on_each_pair's_order": {"agree": 2, "disagree": 0, "too_close_to_tell": 1}, "mean_difference": -0.0533, "mean_absolute_difference_as_percent_of_the_mean_size": 4.3, "mean_absolute_difference_in_changes_between_members_as_percent_of_their_mean_size": 50.0}, "ωB97M-V on a cluster against r²SCAN+rVV10": {"on_each_member's_sign": {"agree": 3, "disagree": 0}, "on_each_pair's_order": {"agree": 3, "disagree": 0}, "mean_difference": 0.153, "mean_absolute_difference_as_percent_of_the_mean_size": 8.9, "mean_absolute_difference_in_changes_between_members_as_percent_of_their_mean_size": 23.5}}}, {"quantity": "the largest rise on the whole way from the reactants to the products, any desorption included, in eV", "methods_and_checks": ["Plane-wave PAW DFT on slabs in VASP 6.6.1, with no zero-point terms. A learned potential proposed the structures, r²SCAN+rVV10 converged them, and any other method is a single point on those. Where 17 saddles from the same search were set against experiments, mostly for small molecules on silicon and metals, r²SCAN+rVV10's energy from the gas was off by 0.38 eV on average (70% of their mean size), and too low in 16. Against seven measured activation energies of eliminations from silanes, halodisilanes and germanes in the gas, r²SCAN+rVV10 with zero-point terms was off by 0.18 eV on average (8%), and missed our mark on the changes between like reactions (0.28 eV off, or about 100% of their mean size). On those molecules ωB97M-V (7%) and CCSD(T) (5%) met our marks. The highest step of one atom's removal didn't predict the measured activation energies of eight whole etches of Si and SiO₂, and missed our mark. Three of those, all by halogens or their atoms, had a stage for which no path to a stable product was found, and the other five were off by 0.8 eV on average (about 80%). These checks, and any counts of repeated searches, are from calculations in our DFT code, another code. The quickest 26 of 28 steps that were searched afresh in both codes had the same sort of outcome, though in one a search found only a part of the path. Their r²SCAN+rVV10 barriers and other energies differed by a mean 0.018 eV (under 2%), and by at most 0.05 eV but for two reaction energies (0.13 and 0.28 eV), whose searches probably found different products. The other 2 weren't compared. RPBE has no dispersion term, so can put a state that dispersion binds, as it does a large adsorbed molecule, far too high. The methods' agreement is therefore also counted without it. A value “on a cluster” is a hybrid's on the slab, corrected to the named method on a cluster that is cut from it, and so isn't independent of that hybrid's."], "members": [{"member": "to *Ge (a back bond)", "note": "Its own record lists a doubt.", "r²SCAN+rVV10": 1.78, "HSE06-D3(BJ)": 1.9, "rev-vdW-DF2": 1.69, "RPBE": 1.88, "ωB97M-V on a cluster": 1.97}, {"member": "to *Si (a back bond)", "note": "Its own record lists a doubt.", "r²SCAN+rVV10": 1.86, "HSE06-D3(BJ)": 1.91, "rev-vdW-DF2": 1.75, "RPBE": 1.93, "ωB97M-V on a cluster": 2.02}, {"member": "to *SiH (a dimer bond)", "note": "Its own record lists a doubt.", "r²SCAN+rVV10": 1.52, "HSE06-D3(BJ)": 1.52, "rev-vdW-DF2": 1.36, "RPBE": 1.52, "ωB97M-V on a cluster": 1.63}], "agreement": {"margin": 0.03, "all methods but RPBE and ωB97M-V on a cluster": {"on_each_member's_sign": {"agree": 3, "disagree": 0}, "on_each_pair's_order": {"agree": 2, "disagree": 0, "too_close_to_tell": 1}}, "all methods": {"on_each_member's_sign": {"agree": 3, "disagree": 0}, "on_each_pair's_order": {"agree": 2, "disagree": 0, "too_close_to_tell": 1}}, "HSE06-D3(BJ) against r²SCAN+rVV10": {"on_each_member's_sign": {"agree": 3, "disagree": 0}, "on_each_pair's_order": {"agree": 2, "disagree": 0, "too_close_to_tell": 1}, "mean_difference": 0.0567, "mean_absolute_difference_as_percent_of_the_mean_size": 3.3, "mean_absolute_difference_in_changes_between_members_as_percent_of_their_mean_size": 35.3}, "rev-vdW-DF2 against r²SCAN+rVV10": {"on_each_member's_sign": {"agree": 3, "disagree": 0}, "on_each_pair's_order": {"agree": 3, "disagree": 0}, "mean_difference": -0.12, "mean_absolute_difference_as_percent_of_the_mean_size": 7.0, "mean_absolute_difference_in_changes_between_members_as_percent_of_their_mean_size": 20.6}, "RPBE against r²SCAN+rVV10": {"on_each_member's_sign": {"agree": 3, "disagree": 0}, "on_each_pair's_order": {"agree": 3, "disagree": 0}, "mean_difference": 0.0567, "mean_absolute_difference_as_percent_of_the_mean_size": 3.3, "mean_absolute_difference_in_changes_between_members_as_percent_of_their_mean_size": 29.4}, "ωB97M-V on a cluster against r²SCAN+rVV10": {"on_each_member's_sign": {"agree": 3, "disagree": 0}, "on_each_pair's_order": {"agree": 3, "disagree": 0}, "mean_difference": 0.153, "mean_absolute_difference_as_percent_of_the_mean_size": 8.9, "mean_absolute_difference_in_changes_between_members_as_percent_of_their_mean_size": 23.5}}}, {"quantity": "the saddle's energy from the gas, in eV", "methods_and_checks": ["Plane-wave PAW DFT on slabs in VASP 6.6.1, with no zero-point terms. A learned potential proposed the structures, r²SCAN+rVV10 converged them, and any other method is a single point on those. Where 17 saddles from the same search were set against experiments, mostly for small molecules on silicon and metals, r²SCAN+rVV10's energy from the gas was off by 0.38 eV on average (70% of their mean size), and too low in 16. Against seven measured activation energies of eliminations from silanes, halodisilanes and germanes in the gas, r²SCAN+rVV10 with zero-point terms was off by 0.18 eV on average (8%), and missed our mark on the changes between like reactions (0.28 eV off, or about 100% of their mean size). On those molecules ωB97M-V (7%) and CCSD(T) (5%) met our marks. The highest step of one atom's removal didn't predict the measured activation energies of eight whole etches of Si and SiO₂, and missed our mark. Three of those, all by halogens or their atoms, had a stage for which no path to a stable product was found, and the other five were off by 0.8 eV on average (about 80%). These checks, and any counts of repeated searches, are from calculations in our DFT code, another code. The quickest 26 of 28 steps that were searched afresh in both codes had the same sort of outcome, though in one a search found only a part of the path. Their r²SCAN+rVV10 barriers and other energies differed by a mean 0.018 eV (under 2%), and by at most 0.05 eV but for two reaction energies (0.13 and 0.28 eV), whose searches probably found different products. The other 2 weren't compared. RPBE has no dispersion term, so can put a state that dispersion binds, as it does a large adsorbed molecule, far too high. The methods' agreement is therefore also counted without it. A value “on a cluster” is a hybrid's on the slab, corrected to the named method on a cluster that is cut from it, and so isn't independent of that hybrid's."], "members": [{"member": "to *Ge (a back bond)", "note": "Its own record lists a doubt.", "r²SCAN+rVV10": 1.52, "HSE06-D3(BJ)": 1.67, "rev-vdW-DF2": 1.47, "RPBE": 1.88, "ωB97M-V on a cluster": 1.72}, {"member": "to *Si (a back bond)", "note": "Its own record lists a doubt.", "r²SCAN+rVV10": 1.6, "HSE06-D3(BJ)": 1.68, "rev-vdW-DF2": 1.53, "RPBE": 1.93, "ωB97M-V on a cluster": 1.77}, {"member": "to *SiH (a dimer bond)", "note": "Its own record lists a doubt.", "r²SCAN+rVV10": 1.26, "HSE06-D3(BJ)": 1.29, "rev-vdW-DF2": 1.14, "RPBE": 1.52, "ωB97M-V on a cluster": 1.41}], "agreement": {"margin": 0.03, "all methods but RPBE and ωB97M-V on a cluster": {"on_each_member's_sign": {"agree": 3, "disagree": 0}, "on_each_pair's_order": {"agree": 2, "disagree": 0, "too_close_to_tell": 1}}, "all methods": {"on_each_member's_sign": {"agree": 3, "disagree": 0}, "on_each_pair's_order": {"agree": 2, "disagree": 0, "too_close_to_tell": 1}}, "HSE06-D3(BJ) against r²SCAN+rVV10": {"on_each_member's_sign": {"agree": 3, "disagree": 0}, "on_each_pair's_order": {"agree": 2, "disagree": 0, "too_close_to_tell": 1}, "mean_difference": 0.0867, "mean_absolute_difference_as_percent_of_the_mean_size": 5.9, "mean_absolute_difference_in_changes_between_members_as_percent_of_their_mean_size": 35.3}, "rev-vdW-DF2 against r²SCAN+rVV10": {"on_each_member's_sign": {"agree": 3, "disagree": 0}, "on_each_pair's_order": {"agree": 3, "disagree": 0}, "mean_difference": -0.08, "mean_absolute_difference_as_percent_of_the_mean_size": 5.5, "mean_absolute_difference_in_changes_between_members_as_percent_of_their_mean_size": 20.6}, "RPBE against r²SCAN+rVV10": {"on_each_member's_sign": {"agree": 3, "disagree": 0}, "on_each_pair's_order": {"agree": 3, "disagree": 0}, "mean_difference": 0.317, "mean_absolute_difference_as_percent_of_the_mean_size": 21.7, "mean_absolute_difference_in_changes_between_members_as_percent_of_their_mean_size": 29.4}, "ωB97M-V on a cluster against r²SCAN+rVV10": {"on_each_member's_sign": {"agree": 3, "disagree": 0}, "on_each_pair's_order": {"agree": 3, "disagree": 0}, "mean_difference": 0.173, "mean_absolute_difference_as_percent_of_the_mean_size": 11.9, "mean_absolute_difference_in_changes_between_members_as_percent_of_their_mean_size": 14.7}}}, {"quantity": "the adsorption energy, in eV", "methods_and_checks": ["Plane-wave PAW DFT on slabs in VASP 6.6.1, with no zero-point terms. A learned potential proposed the structures, r²SCAN+rVV10 converged them, and any other method is a single point on those. Where 17 saddles from the same search were set against experiments, mostly for small molecules on silicon and metals, r²SCAN+rVV10's energy from the gas was off by 0.38 eV on average (70% of their mean size), and too low in 16. Against seven measured activation energies of eliminations from silanes, halodisilanes and germanes in the gas, r²SCAN+rVV10 with zero-point terms was off by 0.18 eV on average (8%), and missed our mark on the changes between like reactions (0.28 eV off, or about 100% of their mean size). On those molecules ωB97M-V (7%) and CCSD(T) (5%) met our marks. The highest step of one atom's removal didn't predict the measured activation energies of eight whole etches of Si and SiO₂, and missed our mark. Three of those, all by halogens or their atoms, had a stage for which no path to a stable product was found, and the other five were off by 0.8 eV on average (about 80%). These checks, and any counts of repeated searches, are from calculations in our DFT code, another code. The quickest 26 of 28 steps that were searched afresh in both codes had the same sort of outcome, though in one a search found only a part of the path. Their r²SCAN+rVV10 barriers and other energies differed by a mean 0.018 eV (under 2%), and by at most 0.05 eV but for two reaction energies (0.13 and 0.28 eV), whose searches probably found different products. The other 2 weren't compared. RPBE has no dispersion term, so can put a state that dispersion binds, as it does a large adsorbed molecule, far too high. The methods' agreement is therefore also counted without it. A value “on a cluster” is a hybrid's on the slab, corrected to the named method on a cluster that is cut from it, and so isn't independent of that hybrid's."], "members": [{"member": "to *Ge (a back bond)", "note": "Its own record lists a doubt.", "r²SCAN+rVV10": -0.26, "HSE06-D3(BJ)": -0.24, "rev-vdW-DF2": -0.23, "RPBE": 0.08, "ωB97M-V on a cluster": -0.25}, {"member": "to *Si (a back bond)", "note": "Its own record lists a doubt.", "r²SCAN+rVV10": -0.25, "HSE06-D3(BJ)": -0.23, "rev-vdW-DF2": -0.22, "RPBE": 0.12, "ωB97M-V on a cluster": -0.25}, {"member": "to *SiH (a dimer bond)", "note": "Its own record lists a doubt.", "r²SCAN+rVV10": -0.26, "HSE06-D3(BJ)": -0.23, "rev-vdW-DF2": -0.22, "RPBE": 0.13, "ωB97M-V on a cluster": -0.22}], "agreement": {"margin": 0.03, "all methods but RPBE and ωB97M-V on a cluster": {"on_each_member's_sign": {"agree": 3, "disagree": 0}, "on_each_pair's_order": {"agree": 0, "disagree": 0, "too_close_to_tell": 3}}, "all methods": {"on_each_member's_sign": {"agree": 0, "disagree": 3}, "on_each_pair's_order": {"agree": 0, "disagree": 0, "too_close_to_tell": 3}}, "HSE06-D3(BJ) against r²SCAN+rVV10": {"on_each_member's_sign": {"agree": 3, "disagree": 0}, "on_each_pair's_order": {"agree": 0, "disagree": 0, "too_close_to_tell": 3}, "mean_difference": 0.0233, "mean_absolute_difference_as_percent_of_the_mean_size": 9.1, "mean_absolute_difference_in_changes_between_members_as_percent_of_their_mean_size": null}, "rev-vdW-DF2 against r²SCAN+rVV10": {"on_each_member's_sign": {"agree": 3, "disagree": 0}, "on_each_pair's_order": {"agree": 0, "disagree": 0, "too_close_to_tell": 3}, "mean_difference": 0.0333, "mean_absolute_difference_as_percent_of_the_mean_size": 13.0, "mean_absolute_difference_in_changes_between_members_as_percent_of_their_mean_size": null}, "RPBE against r²SCAN+rVV10": {"on_each_member's_sign": {"agree": 0, "disagree": 3}, "on_each_pair's_order": {"agree": 0, "disagree": 0, "too_close_to_tell": 3}, "mean_difference": 0.367, "mean_absolute_difference_as_percent_of_the_mean_size": 142.9, "mean_absolute_difference_in_changes_between_members_as_percent_of_their_mean_size": null}, "ωB97M-V on a cluster against r²SCAN+rVV10": {"on_each_member's_sign": {"agree": 3, "disagree": 0}, "on_each_pair's_order": {"agree": 0, "disagree": 0, "too_close_to_tell": 3}, "mean_difference": 0.0167, "mean_absolute_difference_as_percent_of_the_mean_size": 6.5, "mean_absolute_difference_in_changes_between_members_as_percent_of_their_mean_size": null}}}, {"quantity": "the reaction energy, in eV", "methods_and_checks": ["Plane-wave PAW DFT on slabs in VASP 6.6.1, with no zero-point terms. A learned potential proposed the structures, r²SCAN+rVV10 converged them, and any other method is a single point on those. Where 17 saddles from the same search were set against experiments, mostly for small molecules on silicon and metals, r²SCAN+rVV10's energy from the gas was off by 0.38 eV on average (70% of their mean size), and too low in 16. Against seven measured activation energies of eliminations from silanes, halodisilanes and germanes in the gas, r²SCAN+rVV10 with zero-point terms was off by 0.18 eV on average (8%), and missed our mark on the changes between like reactions (0.28 eV off, or about 100% of their mean size). On those molecules ωB97M-V (7%) and CCSD(T) (5%) met our marks. The highest step of one atom's removal didn't predict the measured activation energies of eight whole etches of Si and SiO₂, and missed our mark. Three of those, all by halogens or their atoms, had a stage for which no path to a stable product was found, and the other five were off by 0.8 eV on average (about 80%). These checks, and any counts of repeated searches, are from calculations in our DFT code, another code. The quickest 26 of 28 steps that were searched afresh in both codes had the same sort of outcome, though in one a search found only a part of the path. Their r²SCAN+rVV10 barriers and other energies differed by a mean 0.018 eV (under 2%), and by at most 0.05 eV but for two reaction energies (0.13 and 0.28 eV), whose searches probably found different products. The other 2 weren't compared. RPBE has no dispersion term, so can put a state that dispersion binds, as it does a large adsorbed molecule, far too high. The methods' agreement is therefore also counted without it. A value “on a cluster” is a hybrid's on the slab, corrected to the named method on a cluster that is cut from it, and so isn't independent of that hybrid's."], "members": [{"member": "to *Ge (a back bond)", "note": "Its own record lists a doubt. It's to the lowest product found. The path's own is +0.83 eV in r²SCAN+rVV10. ", "r²SCAN+rVV10": 0.74, "HSE06-D3(BJ)": 0.87, "rev-vdW-DF2": 0.76, "RPBE": 1.17}, {"member": "to *Si (a back bond)", "note": "Its own record lists a doubt. It's to the lowest product found. The path's own is +0.61 eV in r²SCAN+rVV10. ", "r²SCAN+rVV10": 0.48, "HSE06-D3(BJ)": 0.63, "rev-vdW-DF2": 0.47, "RPBE": 0.86}, {"member": "to *SiH (a dimer bond)", "note": "Its own record lists a doubt. It's to the lowest product found. The path's own is -0.08 eV in r²SCAN+rVV10. ", "r²SCAN+rVV10": -0.18, "HSE06-D3(BJ)": -0.06, "rev-vdW-DF2": -0.13, "RPBE": 0.35}], "agreement": {"margin": 0.03, "all methods but RPBE": {"on_each_member's_sign": {"agree": 3, "disagree": 0}, "on_each_pair's_order": {"agree": 3, "disagree": 0}}, "all methods": {"on_each_member's_sign": {"agree": 2, "disagree": 1}, "on_each_pair's_order": {"agree": 3, "disagree": 0}}, "HSE06-D3(BJ) against r²SCAN+rVV10": {"on_each_member's_sign": {"agree": 3, "disagree": 0}, "on_each_pair's_order": {"agree": 3, "disagree": 0}, "mean_difference": 0.133, "mean_absolute_difference_as_percent_of_the_mean_size": 28.6, "mean_absolute_difference_in_changes_between_members_as_percent_of_their_mean_size": 3.3}, "rev-vdW-DF2 against r²SCAN+rVV10": {"on_each_member's_sign": {"agree": 3, "disagree": 0}, "on_each_pair's_order": {"agree": 3, "disagree": 0}, "mean_difference": 0.02, "mean_absolute_difference_as_percent_of_the_mean_size": 5.7, "mean_absolute_difference_in_changes_between_members_as_percent_of_their_mean_size": 6.5}, "RPBE against r²SCAN+rVV10": {"on_each_member's_sign": {"agree": 2, "disagree": 1}, "on_each_pair's_order": {"agree": 3, "disagree": 0}, "mean_difference": 0.447, "mean_absolute_difference_as_percent_of_the_mean_size": 95.7, "mean_absolute_difference_in_changes_between_members_as_percent_of_their_mean_size": 16.3}}}]}